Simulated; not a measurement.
{"material": "amorphous Zn₄₈Ge₃₀Ga₁₂W₁₀ oxide", "nominal_atomic_percent": {"Ga": 4.69, "Ge": 11.72, "O": 60.94, "W": 3.91, "Zn": 18.75}, "how_its_cells_were_made": "The learned potential PET-MAD-S 1.6 cooled 6 melts of about 100 atoms (starting temperature 2800 to 3600 K) at 62 to 80 K/ps, with its pressure corrected to DFT's, to 45% of their starting temperature, and then to 300 K in a few ps. VASP, in r²SCAN+rVV10 without spin, then relaxed each glass's atoms and volume at 0 K. Springs kept the hot anions from pairing. So fast a quench leaves more disorder than a real glass has, and the composition may really crystallise or unmix.", "cell": "Number 4 of 6. One cell's values scatter about the glass's.", "atoms_in_the_cell": {"Ga": 4, "Ge": 12, "O": 60, "W": 4, "Zn": 18}, "structure": {"method": "A learned potential's quench, last relaxed in r²SCAN+rVV10 by our DFT code.", "cubic_cell_side_angstrom": 10.83, "positions_angstrom": {"Ga": [[3.95, 0.44, 8.64], [2.59, 2.11, 0.39], [3.16, 2.28, 3.45], [6.04, 6.63, 8.79]], "Ge": [[0.28, 6.5, 0.22], [6.65, 4.69, 6.05], [5.48, 9.36, 10.66], [9.62, 9.59, 7.61], [4.9, 3.99, 1.24], [6.11, 1.85, 6.9], [10.73, 9.31, 1.44], [2.91, 1.5, 6.27], [2.34, 7.45, 3.92], [8.37, 1.09, 9.08], [10.55, 3.48, 0.54], [1.54, 10.21, 4.17]], "O": [[1.46, 8.9, 5.34], [0.16, 5.06, 1.27], [10.52, 9.01, 3.18], [5.58, 5.37, 7.26], [6.22, 3.02, 5.64], [6.06, 10.35, 1.16], [3.34, 2.95, 5.25], [1.0, 4.68, 5.38], [4.4, 6.18, 9.69], [3.49, 3.71, 0.28], [1.66, 3.17, 2.81], [9.83, 2.59, 1.89], [10.46, 5.21, 7.65], [5.58, 8.03, 2.68], [2.83, 4.79, 7.66], [0.21, 0.54, 4.07], [7.69, 4.16, 2.49], [7.4, 1.49, 2.38], [2.47, 7.61, 8.06], [2.55, 9.13, 3.12], [8.97, 3.73, 10.62], [6.28, 3.15, 0.4], [6.32, 5.79, 4.75], [3.32, 6.72, 5.25], [1.39, 1.81, 7.08], [8.22, 4.41, 6.82], [4.79, 2.99, 2.72], [3.89, 8.77, 0.33], [8.21, 1.23, 10.79], [7.12, 2.23, 8.39], [0.36, 9.93, 8.34], [0.83, 6.61, 3.7], [9.86, 1.72, 8.44], [8.22, 10.23, 8.6], [3.3, 1.09, 1.78], [7.87, 9.87, 3.32], [6.52, 0.29, 6.4], [6.17, 8.67, 5.3], [9.39, 5.91, 4.94], [2.67, 0.85, 9.83], [0.92, 2.6, 10.52], [3.18, 10.63, 7.09], [9.1, 8.02, 7.2], [6.51, 7.99, 10.36], [1.52, 5.75, 10.04], [9.88, 2.93, 5.24], [9.2, 9.32, 0.63], [2.72, 0.7, 4.59], [5.49, 5.58, 1.48], [5.42, 10.43, 9.25], [5.12, 10.78, 3.72], [0.92, 7.89, 1.0], [4.4, 1.93, 7.52], [7.57, 5.81, 9.24], [3.03, 6.42, 2.57], [5.52, 7.97, 7.7], [9.54, 10.62, 6.18], [9.72, 6.9, 10.17], [0.94, 10.64, 1.13], [8.38, 6.94, 2.24]], "W": [[7.87, 2.87, 1.35], [2.83, 6.08, 8.83], [10.15, 4.69, 5.95], [6.17, 9.36, 3.69]], "Zn": [[2.74, 10.02, 1.24], [10.38, 1.51, 6.46], [7.99, 10.6, 1.31], [8.17, 7.52, 0.44], [9.45, 10.17, 4.36], [7.96, 4.02, 8.81], [6.87, 6.0, 2.92], [5.33, 1.1, 2.14], [2.93, 4.82, 5.7], [9.83, 7.1, 3.41], [5.13, 7.06, 5.97], [9.17, 6.54, 8.34], [0.87, 1.05, 8.94], [6.42, 9.58, 7.47], [4.31, 7.13, 1.37], [1.82, 9.23, 7.2], [1.62, 5.07, 2.77], [0.03, 2.41, 3.58]]}}, "density": {"method": "The volume that VASP's r²SCAN+rVV10 gave after the learned potential's quench.", "known_error": "It was 4% from the measured density (root mean square) in 45 oxide glasses and dense films.", "g_per_cm3": 5.26}, "thermal_conductivity": {"method": "Calculated by the harmonic theory of Allen and Feldman, in r²SCAN+rVV10 without spin, by our plane-wave PAW DFT code. That relaxed the cell's atoms again at its volume, to 0.003 eV/Å, and found its force constants by perturbation theory, at 500 eV and Γ. They were interpolated to 4×4×4 wavevectors, with the long-ranged forces of the Born charges. A mode's diffusivity sums its couplings to the others by the heat flux, and we gave that sum's delta function a Gaussian's standard deviation of 1 meV, which is four spacings of the lower half of the modes. The modes have Bose–Einstein statistics, and the structure is frozen at every temperature. Anharmonicity, the long free paths of sound waves, any electrons' heat and a film's interfaces are left out.", "known_error": "It usually reads low, and it failed its check on films. For about 55 bulk oxide glasses at room temperature, it gave a median 0.8 of the measured value, and 0.65 to 1.1 for eight in ten. About a quarter of those were measured as diffusivities, which we multiplied by our own heat capacities. For 19 oxide and nitride films the median was 0.8 too, but that range was 0.5 to 1.6, and it predicted the changes between one laboratory's films no better than assuming none. In–Zn and In–Ga–Zn oxides read 0.45 to 0.75, and no oxide of Hf or Zr could be checked. Other temperatures are nearly unchecked, and the cold values can be much lower still, as Si₃N₄'s was at 100 K.", "at_300_k_w_per_m_k": 0.622, "along_x_y_and_z_at_300_k_w_per_m_k": [0.64, 0.667, 0.559], "by_temperature_w_per_m_k": {"100 K": 0.382, "150 K": 0.485, "200 K": 0.549, "250 K": 0.592, "300 K": 0.622, "400 K": 0.66, "500 K": 0.682, "600 K": 0.695}}, "dielectric_response": {"method": "Perturbation theory in r²SCAN+rVV10 by our DFT code, on a shifted 2×2×2 mesh, with the ions' part from the harmonic modes at Γ. One soft mode can dominate that part in a cell.", "known_error": "These weren't themselves checked against measurements. In 356 oxide cells both constants were a median 2% above those of a method in VASP, whose static constant erred by about 25% against measured oxides. That one was 1.6 to 1.8 times too high for five of nine films with much La or Zr, and only 0.4 to 0.6 of the four highest measured constants, those of Nb₂O₅, SrTa₂O₆, LaLuO₃ and a bismuth borate.", "electronic_dielectric_constant": 3.52, "static_dielectric_constant": 12.5, "mean_born_charges_e": {"Ga": 2.98, "Ge": 3.32, "O": -1.84, "W": 4.69, "Zn": 2.21}}, "run_times": ["r²SCAN+rVV10 relaxation, perturbation theory with a field and Allen–Feldman sums in our DFT code (98 atoms): 575 s on 16 vCPUs (AMD EPYC)."]}